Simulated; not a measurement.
{"formula": "GaSnIrS2", "space_group": "Cm", "property": "Mössbauer parameters", "of": {"nucleus": "193Ir"}, "method": {"name": "r²SCAN", "program": "dft", "known_error": "These runs use's own PAW data, which differ from the ground state's."}, "notes": ["Spin–orbit coupling is left out, which can move the gradients at and beside Sn and Ir. In our tests it moved some heavy elements' by next to nothing, and Bi's in Bi₂Se₃ by over half."], "structure": {"cell": {"a": 10.535, "b": 3.922, "c": 5.101, "beta": 108.94}, "sites": [["Ga", "2a", 0, 0, 0], ["Sn", "2a", 0.3421, 0, 0.4406], ["Ir", "2a", 0.7737, 0, 0.6862], ["S", "2a", 0.2074, 0, 0.926], ["S", "2a", 0.5556, 0, 0.3176]], "relaxed_in": "r²SCAN", "starting_structure": "a calculated one from the Alexandria database"}, "values": {"sites": {"Ir": {"isomer_shift_mm_per_s": -0.72, "quadrupole_splitting_mm_per_s": 1.13, "Vzz_1e21_V_per_m2": 7.2, "asymmetry": 0.3, "Vzz_axis": "at 77° to its shortest bond (to Ga)"}}}, "ground_state": {"method": "r²SCAN", "program": "dft", "energy_above_hull_meV_per_atom": 76, "magnetic_order": "none"}, "notes_on_the_results": {"notes": ["The parameters are for atoms at rest. Velocities are for the γ ray of 73 keV. The splitting has the sign of eQVzz, for the ground level's tabulated quadrupole moment Q of +751 mb (Stone, IAEA, INDC(NDS)-0833, 2021).", "By Löwdin's projections in the DFT code, Ir's d orbitals hold 8.12 electrons, and dxy + dx²−y² − (dxz + dyz)/2 − dz² is +0.01, with z along the axis of Vzz. These counts move charge from anions to cations, so they compare only between sites with like neighbours, and to about 0.03 electron. A positive imbalance makes Vzz more positive, but uneven p orbitals, which aren't counted, often outweigh it.", "The isomer shift is against Ir metal, from the density at the nucleus by a straight line that is fitted to the measured shifts of 7 sites. So few sites make the known error itself unsure, and five of them are complex ions, which we calculated in salts of our own choice.", "The remaining notes are on the crystal's structure and ground state.", "At its size, the gap in r²SCAN is typically 20 to 40% too narrow, by our tests, and can be under half the real one.", "We don't give the band gap with spin–orbit coupling, which is in doubt."]}, "run_times": {"this_property": ["r²SCAN single point with electric field gradients (5 atoms, 360 k-points): 32 s on 4 vCPUs (Intel Xeon).", "r²SCAN single point (5 atoms, 360 k-points): 19 s on 4 vCPUs (AMD EPYC).", "Together these used 3.4 vCPU-minutes."]}}